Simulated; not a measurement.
{"formula": "Nb2Pt9Ag", "space_group": "P4/mmm", "property": "Bader charges", "method": {"name": "r²SCAN, with Bader's analysis of the density", "program": "our DFT code", "known_error": "In our tests on over 100 crystals, our DFT code's and VASP's mean charges of an element differed by 0.01 e in the median, and by about 0.3 e at most, in perchlorates, where our DFT code's match a calculation with all the electrons."}, "notes": ["Sites are numbered by element in the order of the structure's list, and are given only where an element's atoms differ by 0.05 e or more.", "A Bader charge is not an oxidation state: in a salt it's usually smaller, and in an alloy it also counts how the atoms share the space.", "Our own script averages the atoms' charges, and gives any maximum of the density on a bond between two like atoms of a non-metal or metalloid to those atoms.", "Electrons between the atoms, as in an electride, count as an atom's unless the density has a maximum there.", "The values leave out spin–orbit coupling."], "structure": {"cell": {"a": 3.987, "c": 11.829}, "sites": [["Nb", "2g", 0, 0, 0.3251], ["Pt", "1c", 0.5, 0.5, 0], ["Pt", "2e", 0, 0.5, 0.5], ["Pt", "2h", 0.5, 0.5, 0.3372], ["Pt", "4i", 0, 0.5, 0.1735], ["Ag", "1a", 0, 0, 0]], "relaxed_in": "r²SCAN", "starting_structure": "a calculated one from the Alexandria database"}, "values": {"mean_charges_e": {"Nb": 1.75, "Pt": -0.42, "Ag": 0.27}, "charges_of_unlike_sites_e": {"Pt1": -0.2, "Pt2": -0.52, "Pt3": -0.51, "Pt4": -0.38}, "mean_basin_volumes_Å3": {"Nb": 11.5, "Pt": 16.8, "Ag": 14.0}}, "ground_state": {"method": "r²SCAN", "program": "our DFT code", "energy_above_hull_meV_per_atom": 4, "magnetic_order": "none"}, "run_times": {"this_property": ["Our DFT code, r²SCAN single point with Bader charges (12 atoms, 486 k-points): 36 s on 4 vCPUs (AMD EPYC)."]}}